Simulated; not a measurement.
{"formula": "Pd8Al2B", "space_group": "C2/m", "property": "orbital make-up of the electronic states", "method": {"name": "r²SCAN, with Löwdin's projections of the states", "program": "our DFT code", "known_error": "In our tests on 61 crystals, our DFT code and VASP agreed within 0.05 eV on a centre and 1 point on a share nine times in ten, but another choice of orbitals often changes a share by 10 to 60% of itself, and typically moves a centre by 0.1 eV, or by 0.3 for an early metal's d and 0.7 for a metal's p."}, "notes": ["Our DFT code projects the states on free atoms' orbitals, made orthogonal by Löwdin's method, and our own script averages over energy, so counts and shares are approximate.", "A shell's centre is the mean energy of the middle 80% of its filled states, over all its element's atoms, and its marks are the means around their 10% and 90% points. Its count includes its share of the bonds, so a formally empty shell has one too.", "Energies are from the Fermi level, and states are counted down to −12 eV, or −17 for Al 3p and B 2p. A shell may have gaps between its marks, so its centre is a mean and needn't be a level. Weight in a distant band can pull a mark far out, and the centre too.", "Densities of states are of both spins, and are converged to about 5%, except beside narrow peaks and in dips. Those at the Fermi level are averaged over about 0.1 eV, so beside a steep edge they take in its tail.", "The rest of the states lies in shells that aren't named, such as most elements' outer s, or in no orbital, as between the atoms. Most metals' empty p shells aren't projected on, so their neighbours' counts and shares take in part of that weight."], "values": {"filled_shells": {"Pd 4d": {"electrons_per_atom": 9.3, "centre_eV": -2.99, "lower_mark_eV": -5.1, "upper_mark_eV": -1.1}, "Al 3p": {"electrons_per_atom": 2.0, "centre_eV": -3.82, "lower_mark_eV": -5.9, "upper_mark_eV": -0.9}, "B 2p": {"electrons_per_atom": 2.3, "centre_eV": -4.38, "lower_mark_eV": -5.8, "upper_mark_eV": -1.0}}, "states_at_the_fermi_level_per_eV_per_atom": 0.36, "mean_states_per_eV_per_atom_in_ranges_from_the_fermi_level": {"−1.5 to 0 eV": 0.93, "−0.3 to 0 eV": 0.41, "0 to 0.3 eV": 0.34, "0 to 1.5 eV": 0.29}, "shares_at_the_fermi_level_percent": {"Pd 4d": 53, "Al 3p": 16, "B 2p": 8, "the rest": 22}, "states_at_the_fermi_level_per_eV_per_atom_of_its_element": {"Pd 4d": 0.26, "Al 3p": 0.32, "B 2p": 0.33}}, "structure": {"cell": {"a": 14.216, "b": 4.308, "c": 5.421, "beta": 111.31}, "sites": [["Pd", "4i", 0.0969, 0, 0.3995], ["Pd", "4i", 0.1421, 0, 0.9397], ["Pd", "4i", 0.2946, 0, 0.7203], ["Pd", "4i", 0.4837, 0, 0.2296], ["Al", "4i", 0.3212, 0, 0.2934], ["B", "2a", 0, 0, 0]], "relaxed_in": "r²SCAN", "starting_structure": "a calculated one from the Alexandria database"}, "ground_state": {"method": "r²SCAN", "program": "our DFT code", "energy_above_hull_meV_per_atom": 86, "magnetic_order": "none"}, "notes_on_the_results": {"notes": ["Within 1.5 eV of the Fermi level the density of states, per eV and atom and averaged over about 0.1 eV, is highest (1.75) at the lower end of that range. Within 1.5 eV of the Fermi level it is lowest (0.17) at the upper end of that range."]}, "run_times": {"this_property": ["Our DFT code, r²SCAN single point with density of states (11 atoms, 567 k-points, 3,328-point k-mesh for the density of states): 93 s on 16 vCPUs (Intel Xeon)."]}}